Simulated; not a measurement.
{"formula": "CsNiGaF6", "space_group": "P312", "property": "refractive index and optical absorption", "method": {"name": "r²SCAN+U by independent particles, moved to HSE06's gap, without excitons, local fields, phonons or spin–orbit coupling", "program": "dft", "known_error": "We have no test on magnets, and in our tests on 54 other crystals with direct gaps over 1.2 eV, it missed the refractive index measured below the gap by 3% on average."}, "notes": ["In a magnet one shift for all transitions is crude, and those within an ion's own shell, which colour many such crystals, are missing.", "The onsets share the error of HSE06's gap. In our tests on 44 magnetic insulators of 3d metals, HSE06 missed the measured gap, mostly an edge of absorption, by 0.7 eV on average, and was usually too wide.", "The remaining notes are on the crystal's structure and ground state.", "In our tests on five chlorides and bromides, the gap in r²SCAN with a U was up to 1.5 eV too narrow. We have tested no fluoride, whose gap may be several eV too narrow.", "r²SCAN+U can choose the wrong magnetic order, or give one to a crystal that really has none."], "caution": "The crystal's structure or ground state is in some doubt; see the notes after the results.", "structure": {"cell": {"a": 5.235, "c": 6.569}, "sites": [["Cs", "1a", 0, 0, 0], ["Ni", "1d", "1/3", "2/3", 0.5], ["Ga", "1f", "2/3", "1/3", 0.5], ["F", "6l", 0.3873, 0.016, 0.6635]], "relaxed_in": "r²SCAN+U (U = 2.4 eV on Ni)", "starting_structure": "a calculated one from the Alexandria database"}, "values": {"refractive_index_at_long_wavelengths": 1.44, "electronic_permittivity": 2.06, "refractive_index_at_589_nm": 1.44, "refractive_index_at_589_nm_by_polarisation": {"across c": 1.45, "along c": 1.44}, "birefringence_at_long_wavelengths": 0.008, "birefringence_at_589_nm": 0.008, "abbe_number": 83, "onset_of_direct_absorption_at_1_per_μm_eV": 6.59, "onset_above_band_gap_eV": 0.12, "onset_of_direct_absorption_at_10_per_μm_eV": 8.18, "direct_absorption_at_589_nm_per_μm": 0, "efficiency_of_an_ideal_solar_cell_0.5_μm_thick_by_direct_absorption_percent": 0.0}, "ground_state": {"method": "r²SCAN+U", "program": "dft", "energy_above_hull_meV_per_atom": 39, "magnetic_order": "ferromagnetic", "kind_of_order_is_decided_in_this_method": false}, "notes_on_the_results": {"notes": ["Every transition is moved up by 1.11 eV, which makes the least direct gap 6.56 eV, as in HSE06. The band gap in HSE06 is 6.48 eV, and without a phonon or the flip of a spin nothing is absorbed between the two.", "The transition across r²SCAN+U's least direct gap, at K, is weak: its Kane energy 2|p|²/m is 0.01 eV, as a mean over polarisations (0.00 across c and 0.03 along c). No transition at that point up to 3.0 eV higher has a mean Kane energy of 1 eV.", "The polarisations' onsets lie close together: their spread, from where one reaches 1 per μm to where all do, is 0.04 eV.", "Up to 14 eV, the mean ε₂, smoothed by 0.1 eV, has peaks of 0.70 at 8.3 eV, 1.1 at 9.2 eV, 1.2 at 9.8 eV and 1.1 at 10.7 eV.", "The remaining notes are on the crystal's structure and ground state.", "The crystal lies 39 meV per atom above another structure of this formula, one from the Materials Project in space group Imma.", "The magnetic order is undecided, since the lowest states are too close to rank with confidence."]}, "run_times": {"this_property": ["HSE06 single point with band energies (9 atoms, 48 k-points, bands at 3 k-points, spin-polarised): 42 s on 16 vCPUs (Intel Xeon).", "r²SCAN+U single point with independent-particle optics (9 atoms, 288 k-points, 79 bands, k·p interpolation between the k-points, spin-polarised): 2.3 min on 4 vCPUs (Intel Xeon).", "r²SCAN+U single point with independent-particle optics (9 atoms, 288 k-points, 1 k-point for the optics, 25 empty bands, spin-polarised): 96 s on 4 vCPUs (Intel Xeon).", "Together these used 27 vCPU-minutes."]}}